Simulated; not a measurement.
{"formula": "MnB4", "space_group": "P2_1/c", "property": "the elastic constants, and the bulk, shear and Young's moduli", "method": {"name": "small strains, starting from the crystal as relaxed in SCAN", "program": "VASP 6.6.1", "run_in": "SCAN", "as_run": ["VASP strained the relaxed crystal, in SCAN."], "in_general": "The cell is strained slightly along each independent direction, its atoms are relaxed, and the elastic constants are read from the stresses, in the ground state's own method and magnetic order. The moduli are Hill's means for a dense polycrystal at 0 K. They say how a perfect crystal gives at first, and nothing of when it yields or breaks. Our DFT code, VASP or ABINIT gives the forces and stresses, and our own scripts fit the constants to them. Outside our DFT code they also relax the atoms, and they correct VASP's stress for its cutoff."}, "notes": ["VASP strained the relaxed crystal, in SCAN."], "caution": "Some of these results are doubtful; see the notes after them.", "structure": {"cell": {"a": 5.425, "b": 5.315, "c": 5.449, "beta": 114.9}, "sites": [["Mn", "4e", 0.2308, 0.0004, 0.2253], ["B", "4e", 0.1344, 0.6873, 0.363], ["B", "4e", 0.1704, 0.1296, 0.8256], ["B", "4e", 0.3368, 0.6292, 0.1588], ["B", "4e", 0.3707, 0.1821, 0.6259]], "relaxed_in": "SCAN", "starting_structure": "a calculated one from the Materials Project"}, "values": {"bulk_modulus_in_GPa": null, "shear_modulus_in_GPa": null, "Young's_modulus_in_GPa": null}, "notes_on_the_results": {"notes": ["Stiffness: a strain of about 2% moves atoms by up to 0.13 Å, which gains up to 13 meV per atom, so the crystal is unstable or nearly so, and there are no reliable elastic constants.", "A linear fit to the stresses all the same gives, in GPa, C₁₁ = 494, C₁₂ = 58.0, C₁₃ = 87.3, C₂₂ = 937, C₂₃ = 101, C₃₃ = 565, C₄₄ = 254, C₅₅ = 226, C₆₆ = 248, C₁₅ = 13.2, C₂₅ = 0.4, C₃₅ = −7.9, C₄₆ = −2.9 (atoms relaxed under strains of about 2%, x along a and y in the plane of a and b). Hill's mean of those gives a bulk modulus of 268 GPa and a shear modulus of 257 GPa. These numbers may be far off, and don't count as results."]}, "run_times": {"this_calculation": ["The learned potential PET-OMat, finite-difference Hessian to precondition DFT's relaxation, 10 runs (20 atoms): 10 to 17 s each on 4 vCPUs (AMD EPYC), summing to 2.1 min.", "VASP, SCAN relaxation in a fixed cell for the elastic constants, 10 runs (20 atoms, 11×11×11 k-mesh, spin-polarised): from 1.7 h (4 steps) to 5.4 h (7 steps) on 32 vCPUs, summing to 33 h.", "VASP, SCAN single point for the elastic constants (20 atoms, 11×11×11 k-mesh, spin-polarised): 32 min on 32 vCPUs (AMD EPYC).", "Together these used 1076 vCPU-hours."]}}